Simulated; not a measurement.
{"material": "amorphous Al₇₃Mg₂₇ oxide", "nominal_atomic_percent": {"Al": 30.87, "Mg": 11.42, "O": 57.72}, "how_its_cells_were_made": "The learned potential PET-MAD-S 1.6 cooled 6 melts of about 97 atoms (starting temperature 3000 to 3600 K) at 65 to 80 K/ps, with its pressure corrected to DFT's, to 45% of their starting temperature, and then to 300 K in a few ps. VASP, in r²SCAN+rVV10 without spin, then relaxed each glass's atoms and volume at 0 K. Springs kept the hot anions from pairing. So fast a quench leaves more disorder than a real glass has, and the composition may really crystallise or unmix.", "cell": "Number 3 of 6. One cell's values scatter about the glass's.", "atoms_in_the_cell": {"Al": 30, "Mg": 11, "O": 56}, "structure": {"method": "A learned potential's quench, last relaxed in r²SCAN+rVV10 by our DFT code.", "cubic_cell_side_angstrom": 10.286, "positions_angstrom": {"Al": [[2.0, 8.05, 7.25], [3.02, 2.24, 3.78], [9.32, 8.47, 4.22], [4.13, 10.15, 7.1], [0.33, 3.63, 6.38], [5.9, 1.86, 3.14], [6.63, 8.54, 6.21], [9.27, 3.69, 1.7], [0.12, 0.92, 3.04], [8.72, 4.63, 9.11], [6.16, 3.03, 7.96], [6.49, 6.72, 8.97], [9.93, 1.77, 8.01], [2.86, 2.74, 7.24], [2.24, 8.08, 10.15], [9.11, 4.6, 4.49], [1.49, 8.46, 2.58], [5.05, 3.61, 5.39], [10.24, 9.86, 0.23], [2.68, 0.89, 9.71], [4.06, 9.81, 1.73], [4.3, 4.57, 9.67], [1.95, 3.66, 1.03], [5.42, 2.04, 0.38], [1.58, 5.32, 8.74], [6.82, 5.49, 6.5], [9.29, 9.38, 7.01], [4.34, 4.7, 2.65], [8.32, 8.18, 9.98], [1.7, 6.2, 4.58]], "Mg": [[7.31, 9.7, 2.39], [4.36, 7.45, 3.44], [1.38, 0.39, 5.55], [8.29, 1.59, 0.45], [0.13, 6.29, 0.77], [7.26, 6.26, 3.2], [5.27, 7.47, 0.85], [4.33, 6.98, 6.44], [4.76, 9.91, 4.32], [6.84, 10.05, 8.82], [7.92, 1.6, 5.49]], "O": [[8.51, 4.77, 2.85], [6.74, 0.71, 4.14], [6.59, 1.57, 1.58], [0.0, 5.37, 9.32], [6.48, 8.29, 9.85], [9.82, 1.02, 9.54], [3.18, 5.84, 3.65], [1.85, 4.25, 7.38], [4.43, 3.54, 8.21], [2.98, 3.5, 2.5], [1.67, 9.73, 9.74], [0.62, 7.58, 3.91], [5.93, 9.94, 7.06], [3.38, 0.16, 5.58], [8.87, 0.8, 6.98], [8.3, 9.85, 0.64], [6.45, 1.78, 9.19], [3.38, 1.17, 8.08], [5.35, 8.11, 5.06], [6.3, 2.69, 6.25], [4.26, 1.14, 3.08], [6.43, 7.07, 7.24], [1.88, 2.27, 0.03], [8.41, 3.56, 0.19], [8.17, 7.99, 3.01], [5.01, 6.12, 9.56], [1.46, 1.58, 3.91], [3.07, 9.01, 3.09], [8.35, 8.54, 5.74], [4.94, 3.69, 0.75], [9.26, 3.04, 5.21], [4.16, 0.8, 0.44], [0.52, 4.47, 1.58], [2.4, 6.91, 6.0], [5.18, 5.23, 5.94], [8.01, 6.32, 9.76], [7.88, 5.66, 5.17], [3.76, 8.56, 0.49], [9.48, 3.47, 7.82], [5.43, 6.11, 2.37], [1.11, 1.97, 6.86], [5.49, 9.0, 2.39], [10.01, 8.09, 0.08], [8.38, 8.86, 8.35], [9.37, 1.99, 2.16], [0.48, 5.0, 5.1], [7.09, 4.6, 8.04], [1.71, 7.26, 1.35], [0.73, 9.16, 6.79], [3.65, 8.57, 7.58], [2.63, 4.82, 10.1], [5.42, 3.53, 3.65], [9.81, 10.17, 4.33], [3.45, 2.91, 5.47], [0.64, 9.91, 1.93], [1.92, 7.06, 8.71]]}}, "density": {"method": "The volume that VASP's r²SCAN+rVV10 gave after the learned potential's quench.", "known_error": "It was 4% from the measured density (root mean square) in 45 oxide glasses and dense films.", "g_per_cm3": 3.01}, "thermal_conductivity": {"method": "Calculated by the harmonic theory of Allen and Feldman, in r²SCAN+rVV10 without spin, by our plane-wave PAW DFT code. That relaxed the cell's atoms again at its volume, to 0.003 eV/Å, and found its force constants by perturbation theory, at 500 eV and Γ. They were interpolated to 4×4×4 wavevectors, with the long-ranged forces of the Born charges. A mode's diffusivity sums its couplings to the others by the heat flux, and we gave that sum's delta function a Gaussian's standard deviation of 1.5 meV, which is four spacings of the lower half of the modes. The modes have Bose–Einstein statistics, and the structure is frozen at every temperature. Anharmonicity, the long free paths of sound waves, any electrons' heat and a film's interfaces are left out.", "known_error": "It usually reads low, and it failed its check on films. For about 55 bulk oxide glasses at room temperature, it gave a median 0.8 of the measured value, and 0.65 to 1.1 for eight in ten. About a quarter of those were measured as diffusivities, which we multiplied by our own heat capacities. For 19 oxide and nitride films the median was 0.8 too, but that range was 0.5 to 1.6, and it predicted the changes between one laboratory's films no better than assuming none. In–Zn and In–Ga–Zn oxides read 0.45 to 0.75, and no oxide of Hf or Zr could be checked. Other temperatures are nearly unchecked, and the cold values can be much lower still, as Si₃N₄'s was at 100 K.", "at_300_k_w_per_m_k": 1.48, "along_x_y_and_z_at_300_k_w_per_m_k": [1.52, 1.49, 1.41], "by_temperature_w_per_m_k": {"100 K": 0.598, "150 K": 0.935, "200 K": 1.18, "250 K": 1.35, "300 K": 1.48, "400 K": 1.63, "500 K": 1.72, "600 K": 1.77}}, "dielectric_response": {"method": "Perturbation theory in r²SCAN+rVV10 by our DFT code, on a shifted 2×2×2 mesh, with the ions' part from the harmonic modes at Γ. One soft mode can dominate that part in a cell.", "known_error": "These weren't themselves checked against measurements. In 356 oxide cells both constants were a median 2% above those of a method in VASP, whose static constant erred by about 25% against measured oxides. That one was 1.6 to 1.8 times too high for five of nine films with much La or Zr, and only 0.4 to 0.6 of the four highest measured constants, those of Nb₂O₅, SrTa₂O₆, LaLuO₃ and a bismuth borate.", "electronic_dielectric_constant": 2.77, "static_dielectric_constant": 8.55, "mean_born_charges_e": {"Al": 2.65, "Mg": 2.02, "O": -1.81}}, "run_times": ["r²SCAN+rVV10 relaxation, perturbation theory with a field and Allen–Feldman sums in our DFT code (97 atoms): 305 s on 16 vCPUs (AMD EPYC)."]}